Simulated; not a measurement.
{"formula": "PrMnGeO5", "space_group": "P-1", "property": "infrared spectrum", "method": {"name": "r²SCAN+U (U = 1.7 eV on Mn), from the harmonic vibrations at Γ and the Born charges, with those charges from Berry phases, and with the electronic permittivity in HSE06", "program": "our DFT code", "known_error": "In our tests of r²SCAN on 200 measured infrared and Raman lines of 41 crystals, half of the frequencies were within 1.6% and nine in ten within 7%, soft ones worst, but no intensity was compared with a measurement; none of those tests used our PAW files with 4f in the core or was on a magnet."}, "notes": ["In our tests HSE06's electronic permittivity was 5% below the measured one in MnO, and 7 to 25% below PBEsol+U's in four oxides.", "By symmetry, the optical modes are 21Ag, seen in Raman spectra alone; and 24Au, seen in infrared spectra alone.", "Only a few kinds of bond are examined in naming a mode's motion, so it may also stretch others.", "The lines are at their harmonic, transverse frequencies. Stability away from Γ wasn't calculated. Intensities are areas, averaged over directions and for a mole of the formula as it's written. A relative one has the largest as 100, and is null where symmetry forbids the line. Only the main shares of the kinetic energy are given.", "The remaining notes are on the crystal's structure and ground state.", "Pr is calculated as trivalent, with its 4f electrons held in the core, so their moment and levels are left out. Its PAW file is pslibrary's, regenerated with an added f projector that was set by agreement with VASP.", "Pr's filled 4f level can really lie above the anions' bands, and narrow the gap greatly.", "In our tests on oxides, the gap in r²SCAN with a U missed measured ones by 0.5 eV on average, and was about as often too wide as too narrow.", "r²SCAN+U can choose the wrong magnetic order, or give one to a crystal that really has none."], "values": {"infrared_active_lines": 24, "strongest_line_cm-1": 619, "its_intensity_km_per_mol": 1358, "total_intensity_km_per_mol": 6303, "highest_polar_longitudinal_frequency_cm-1": 824, "lines": [{"frequency_cm-1": 85, "symmetry": "Ag", "relative_intensity": null, "raman_active": true, "kinetic_energy": "Pr 76%"}, {"frequency_cm-1": 113, "symmetry": "Ag", "relative_intensity": null, "raman_active": true, "kinetic_energy": "Pr 43%, O 29%, Ge 28%"}, {"frequency_cm-1": 113, "symmetry": "Au", "relative_intensity": 5, "raman_active": false, "kinetic_energy": "Pr 36%, Mn 36%, O 28%"}, {"frequency_cm-1": 123, "symmetry": "Ag", "relative_intensity": null, "raman_active": true, "kinetic_energy": "Pr 52%, Ge 25%, O 23%"}, {"frequency_cm-1": 147, "symmetry": "Ag", "relative_intensity": null, "raman_active": true, "kinetic_energy": "Pr 42%, O 36%, Ge 21%"}, {"frequency_cm-1": 149, "symmetry": "Au", "relative_intensity": 3, "raman_active": false, "kinetic_energy": "Pr 52%, Mn 19%, Ge 16%"}, {"frequency_cm-1": 158, "symmetry": "Au", "relative_intensity": 7, "raman_active": false, "kinetic_energy": "Mn 53%, Pr 22%"}, {"frequency_cm-1": 167, "symmetry": "Au", "relative_intensity": 9, "raman_active": false, "kinetic_energy": "Ge 33%, Mn 24%, O 23%"}, {"frequency_cm-1": 193, "symmetry": "Ag", "relative_intensity": null, "raman_active": true, "kinetic_energy": "Pr 41%, O 31%, Ge 28%"}, {"frequency_cm-1": 204, "symmetry": "Ag", "relative_intensity": null, "raman_active": true, "kinetic_energy": "Ge 39%, O 35%, Pr 26%"}, {"frequency_cm-1": 209, "symmetry": "Au", "relative_intensity": 11, "raman_active": false, "kinetic_energy": "Mn 54%, O 20%, Pr 19%"}, {"frequency_cm-1": 221, "symmetry": "Au", "relative_intensity": 3, "raman_active": false, "kinetic_energy": "O 69%, Mn 24%"}, {"frequency_cm-1": 234, "symmetry": "Au", "relative_intensity": 12, "raman_active": false, "kinetic_energy": "O 42%, Mn 29%, Ge 19%"}, {"frequency_cm-1": 235, "symmetry": "Ag", "relative_intensity": null, "raman_active": true, "kinetic_energy": "O 71%, Ge 18%"}, {"frequency_cm-1": 241, "symmetry": "Au", "relative_intensity": 10, "raman_active": false, "kinetic_energy": "O 61%, Mn 25%"}, {"frequency_cm-1": 250, "symmetry": "Au", "relative_intensity": 7, "raman_active": false, "kinetic_energy": "O 61%, Mn 26%"}, {"frequency_cm-1": 251, "symmetry": "Ag", "relative_intensity": null, "raman_active": true, "kinetic_energy": "O 79%, Ge 20%"}, {"frequency_cm-1": 272, "symmetry": "Au", "relative_intensity": 3, "raman_active": false, "kinetic_energy": "O 52%, Mn 37%"}, {"frequency_cm-1": 275, "symmetry": "Ag", "relative_intensity": null, "raman_active": true, "kinetic_energy": "O 88%"}, {"frequency_cm-1": 296, "symmetry": "Ag", "relative_intensity": null, "raman_active": true, "kinetic_energy": "O 91%"}, {"frequency_cm-1": 301, "symmetry": "Au", "relative_intensity": 0, "raman_active": false, "kinetic_energy": "O 67%, Mn 23%"}, {"frequency_cm-1": 312, "symmetry": "Au", "relative_intensity": 34, "raman_active": false, "kinetic_energy": "O 59%, Mn 38%"}, {"frequency_cm-1": 335, "symmetry": "Au", "relative_intensity": 30, "raman_active": false, "kinetic_energy": "O 64%, Mn 20%"}, {"frequency_cm-1": 354, "symmetry": "Ag", "relative_intensity": null, "raman_active": true, "kinetic_energy": "O 98%"}, {"frequency_cm-1": 359, "symmetry": "Ag", "relative_intensity": null, "raman_active": true, "kinetic_energy": "O 97%"}, {"frequency_cm-1": 368, "symmetry": "Au", "relative_intensity": 34, "raman_active": false, "kinetic_energy": "O 67%, Mn 19%"}, {"frequency_cm-1": 375, "symmetry": "Au", "relative_intensity": 5, "raman_active": false, "kinetic_energy": "O 68%, Mn 22%"}, {"frequency_cm-1": 401, "symmetry": "Ag", "relative_intensity": null, "raman_active": true, "kinetic_energy": "O 91%"}, {"frequency_cm-1": 428, "symmetry": "Ag", "relative_intensity": null, "raman_active": true, "kinetic_energy": "O 87%"}, {"frequency_cm-1": 430, "symmetry": "Au", "relative_intensity": 3, "raman_active": false, "kinetic_energy": "O 73%, Mn 22%"}, {"frequency_cm-1": 432, "symmetry": "Au", "relative_intensity": 31, "raman_active": false, "kinetic_energy": "O 68%, Mn 21%"}, {"frequency_cm-1": 441, "symmetry": "Ag", "relative_intensity": null, "raman_active": true, "kinetic_energy": "O 92%"}, {"frequency_cm-1": 447, "symmetry": "Au", "relative_intensity": 26, "raman_active": false, "kinetic_energy": "O 76%, Mn 18%"}, {"frequency_cm-1": 501, "symmetry": "Ag", "relative_intensity": null, "raman_active": true, "kinetic_energy": "O 93%"}, {"frequency_cm-1": 555, "symmetry": "Au", "relative_intensity": 21, "raman_active": false, "kinetic_energy": "O 71%, Mn 29%"}, {"frequency_cm-1": 619, "symmetry": "Au", "relative_intensity": 100, "raman_active": false, "kinetic_energy": "O 84%"}, {"frequency_cm-1": 654, "symmetry": "Ag", "relative_intensity": null, "raman_active": true, "kinetic_energy": "O 93%"}, {"frequency_cm-1": 666, "symmetry": "Ag", "relative_intensity": null, "raman_active": true, "kinetic_energy": "O 86%", "motion": "stretches Ge–O"}, {"frequency_cm-1": 671, "symmetry": "Au", "relative_intensity": 36, "raman_active": false, "kinetic_energy": "O 85%", "motion": "stretches Ge–O"}, {"frequency_cm-1": 730, "symmetry": "Au", "relative_intensity": 29, "raman_active": false, "kinetic_energy": "O 88%", "motion": "stretches Ge–O"}, {"frequency_cm-1": 736, "symmetry": "Au", "relative_intensity": 39, "raman_active": false, "kinetic_energy": "O 81%, Ge 19%", "motion": "stretches Ge–O"}, {"frequency_cm-1": 742, "symmetry": "Ag", "relative_intensity": null, "raman_active": true, "kinetic_energy": "O 84%, Ge 16%", "motion": "stretches Ge–O"}, {"frequency_cm-1": 762, "symmetry": "Ag", "relative_intensity": null, "raman_active": true, "kinetic_energy": "O 95%", "motion": "stretches Ge–O"}, {"frequency_cm-1": 779, "symmetry": "Au", "relative_intensity": 6, "raman_active": false, "kinetic_energy": "O 97%", "motion": "stretches Ge–O"}, {"frequency_cm-1": 797, "symmetry": "Ag", "relative_intensity": null, "raman_active": true, "kinetic_energy": "O 93%", "motion": "stretches Ge–O"}]}, "structure": {"cell": {"a": 5.68, "b": 5.749, "c": 6.968, "alpha": 106.29, "beta": 99.29, "gamma": 107.34}, "sites": [["Pr", "2i", 0.3498, 0.6898, 0.2202], ["Mn", "1a", 0, 0, 0], ["Mn", "1b", 0, 0, 0.5], ["Ge", "2i", 0.3033, 0.662, 0.7333], ["O", "2i", 0.0632, 0.6709, 0.8655], ["O", "2i", 0.0624, 0.9151, 0.238], ["O", "2i", 0.2675, 0.3497, 0.577], ["O", "2i", 0.3241, 0.8662, 0.5891], ["O", "2i", 0.4234, 0.258, 0.0621]], "relaxed_in": "r²SCAN+U (U = 1.7 eV on Mn)", "starting_structure": "a calculated one from the Materials Project"}, "ground_state": {"method": "r²SCAN+U", "program": "our DFT code", "energy_above_hull_meV_per_atom": 0, "magnetic_order_without_4f_moments": "antiferromagnetic"}, "notes_on_the_results": {"notes": ["The Born charges, as means over directions and each element's atoms, are 4.03 for Pr, 3.52 for Mn, 3.35 for Ge and −2.18 for O. A line's dipole needn't follow from the mean Born charges, since their principal values run from 2.38 to 4.80 for Mn and from −3.99 to −1.12 for O."]}, "run_times": {"this_property": ["Our DFT code, r²SCAN+U finite-difference Γ-point phonons with their ground state (32 atoms, 40 k-points, spin-polarised): 69 min on 16 vCPUs (AMD EPYC).", "Our DFT code, r²SCAN+U single point with Berry-phase polarisation, 49 runs (32 atoms, 75 k-points, spin-polarised): 42 to 96 s each on 16 vCPUs (AMD EPYC), summing to 57 min.", "Our DFT code, HSE06 single point (32 atoms, 18 k-points, spin-polarised): 15 min on 16 vCPUs (AMD EPYC).", "Our DFT code, HSE06 DFPT permittivity and Born charges with their ground state (32 atoms, 18 k-points, spin-polarised): 25 min on 32 vCPUs (AMD EPYC).", "Together these used 51 vCPU-hours."]}}